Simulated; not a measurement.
{"formula": "Mn2Pt3Zn", "space_group": "P4/mmm", "property": "relaxed structure and formation energy", "method": {"name": "r²SCAN", "program": "our DFT code", "known_error": "On magnetic metals in our tests, it missed measured formation enthalpies by 0.08 eV per atom and volumes by 2% on average. Its competing phases and elements may have used any of our builds. Put on one zero, their energies agreed within 0.13 meV per atom in nine of ten, but about one magnetic run in fifty ended in another state."}, "notes": ["A learned potential took the relaxation's first steps, and DFT finished it. No distortion of lower symmetry was looked for, except any that an order of spins or orbitals brings, so the crystal may be unstable against one.", "The values with spin–orbit coupling rest on a further run, with no atom moved and the spins started along c. All the others leave it out. In our tests on six compounds, our DFT code and VASP differed by 0.01 eV per atom on average in the coupling's effect on the formation energy.", "The hull is built from a list of measured and predicted phases of these elements, in the same method. Most of those were relaxed by a learned potential and then loosely by DFT, which in a few left the potential's cell as it was.", "In our tests the cohesive energies of 22 transition metals missed by 0.4 eV per atom on average, and a compound carries its elements' errors in proportion.", "The states at the Fermi level are averaged over about 0.1 eV.", "A label such as Pt1 counts that element's sites, in the structure's order.", "The formation energy is relative to antiferromagnetic δ-Mn (lower in r²SCAN than its usual form), fcc Pt and hcp Zn.", "Our list of phases has no other structure of this formula, so none was compared.", "r²SCAN can give a metal moments that are too large, or that the real one lacks, and can choose the wrong order.", "r²SCAN's large moments on Mn made several metals' volumes over 5% too large in our tests."], "structure": {"cell": {"a": 2.846, "c": 10.749}, "sites": [["Mn", "2g", 0, 0, 0.1702], ["Pt", "1c", 0.5, 0.5, 0], ["Pt", "2h", 0.5, 0.5, 0.3379], ["Zn", "1b", 0, 0, 0.5]], "relaxed_in": "r²SCAN", "before_relaxation": {"source": "a calculated one from the Alexandria database", "space_group": "P4/mmm", "cell": {"a": 2.889, "c": 10.698}, "sites": [["Mn", "2g", 0, 0, 0.1687], ["Pt", "1c", 0.5, 0.5, 0], ["Pt", "2h", 0.5, 0.5, 0.3345], ["Zn", "1b", 0, 0, 0.5]]}}, "values": {"formation_energy_eV_per_atom": -0.72, "energy_above_hull_meV_per_atom": 0, "cohesive_energy_eV_per_atom": 4.88, "band_gap_eV": 0.0, "states_at_fermi_level_per_eV_per_atom": 0.2, "unenhanced_sommerfeld_coefficient_mJ_per_K2_per_mol_of_atoms": 0.46, "density_g_per_cm3": 14.51, "volume_Å3_per_atom": 14.51, "magnetic_order": "antiferromagnetic", "kind_of_order_is_decided_in_this_method": true, "net_moment_μB_per_formula_unit": 0.0, "formation_energy_with_spin_orbit_eV_per_atom": -0.694, "band_gap_with_spin_orbit_eV": 0.0, "states_at_fermi_level_with_spin_orbit_per_eV_per_atom": 0.19, "dimensions_of_bonding": 3, "is_polar": false, "nearest_neighbours_Å": {"Pt–Zn": 2.66, "Mn–Pt": 2.7}, "neighbours": {"Mn": "8 Pt (4 at 2.70 and 4 at 2.72 Å) and 4 Mn at 2.85 Å [cuboctahedron]", "Pt1": "8 Mn at 2.72 Å and 4 Pt at 2.85 Å [cuboctahedron]", "Pt2": "4 Zn at 2.66 Å, 4 Mn at 2.70 Å and 4 Pt at 2.85 Å [cuboctahedron]", "Zn": "8 Pt at 2.66 Å and 4 Zn at 2.85 Å [cuboctahedron]"}, "shortest_distances_of_other_pairs_Å": {"Mn–Zn": 3.54}, "lowest_mixture_of_other_formulas": [{"formula": "MnPt2Zn", "space_group": "I4/mmm", "share_of_atoms": 0.667, "formation_energy_eV_per_atom": -0.699, "structure_is_from": "the Materials Project"}, {"formula": "MnPt", "space_group": "P4/mmm", "share_of_atoms": 0.333, "formation_energy_eV_per_atom": -0.76, "structure_is_from": "the Materials Project"}], "energy_above_that_mixture_meV_per_atom": -1}, "notes_on_the_results": {"notes": ["Its electrons could fill whole bands, but these overlap the next by at least 1.67 eV."]}, "run_times": {"relaxation_and_ground_state": ["The learned potential PET-OMat, first guess at the structure, which DFT may not use (6 atoms): 7 s on 4 vCPUs (AMD EPYC).", "Our DFT code, r²SCAN single point, 12 runs (spin-polarised): from 12 s (6 atoms, 484 k-points, light settings) to 43 s (12 atoms, 242 k-points, light settings) on 4 vCPUs, summing to 4.4 min.", "Our DFT code, r²SCAN single point, 5 runs (12 atoms, spin-polarised): from 7 s to 14 s (both of those: 256 k-points, light settings) on 16 vCPUs (AMD EPYC), summing to 49 s.", "Our DFT code, r²SCAN relaxation, 3 runs (spin-polarised, 6 steps): from 11 s (6 atoms, 486 k-points) to 19 s (12 atoms, 256 k-points) on 16 vCPUs (AMD EPYC), summing to 45 s.", "Our DFT code, r²SCAN single point with band energies (12 atoms, 486 k-points, bands at 126 k-points, spin-polarised): 19 s on 16 vCPUs (AMD EPYC).", "Our DFT code, r²SCAN single point with density of states (12 atoms, 147 k-points, 1,176-point k-mesh for the density of states, spin-polarised): 12 s on 16 vCPUs (AMD EPYC).", "Our DFT code, r²SCAN+SOC single point with density of states (12 atoms, 147 k-points, 1,176-point k-mesh for the density of states): 43 s on 16 vCPUs (AMD EPYC).", "Together these used 63 vCPU-minutes."]}}